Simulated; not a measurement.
{"formula": "Sr3NiTa2O9", "space_group": "P-3m1", "property": "lattice thermal conductivity", "of": {"temperature_K": 300}, "method": {"name": "harmonic phonons by finite displacements in r²SCAN+U", "program": "Our DFT code for the forces and phonopy 4.13 for the interpolation, with our own scripts for the force constants and sums", "known_error": "In our tests of r²SCAN, 11 of 136 crystals with a measured structure had an imaginary mode, and in 7 crystals whose lowest mode was at 20i to 73i cm⁻¹, VASP's lay within 9 cm⁻¹ of it."}, "notes": ["Its magnetic state has less symmetry than its space group, as has any distortion that comes with it, which can split modes, and where it makes two kinds of one named point, the softer is listed.", "The values leave out spin–orbit coupling.", "The remaining notes are on the crystal's structure and ground state.", "In our tests on oxides of divalent Mn or Ni, the gap in r²SCAN with a U was mostly too narrow, by up to 1.8 eV.", "r²SCAN+U can choose the wrong magnetic order, or give one to a crystal that really has none."], "caution": "Some of these results are doubtful; see the notes after them.", "structure": {"cell": {"a": 5.644, "c": 6.951}, "sites": [["Sr", "1a", 0, 0, 0], ["Sr", "2d", "1/3", "2/3", 0.3403], ["Ni", "1b", 0, 0, 0.5], ["Ta", "2d", "1/3", "2/3", 0.8214], ["O", "3e", 0.5, 0, 0], ["O", "6i", 0.169, 0.831, 0.6722]], "relaxed_in": "r²SCAN+U (U = 2.4 eV on Ni)", "starting_structure": "a calculated one, made by putting other elements into a structure from the Materials Project or the Crystallography Open Database and relaxing it with the learned potential PET-OMat"}, "values": {"conductivity_W_per_m_K": null}, "ground_state": {"method": "r²SCAN+U", "program": "our DFT code", "energy_above_hull_meV_per_atom": 0, "magnetic_order": "antiferromagnetic"}, "notes_on_the_results": {"notes": ["No conductivity was calculated, since the Boltzmann equation needs every phonon to be real.", "There are imaginary modes at 3 of the 6 wavevectors that were calculated. The lowest calculated mode is 131i cm⁻¹ at A. It has 100% of its kinetic energy on O. O moves furthest. So the crystal would distort at 0 K, unless zero-point motion prevents it. Heat can make such a structure stable, which harmonic phonons can't show."]}, "run_times": {"this_property": ["Our DFT code, r²SCAN+U single point, 132 runs (spin-polarised): from 23 s (30 atoms, 32 k-points) to 66 s (60 atoms, 16 k-points) on 16 vCPUs (AMD EPYC), summing to 1.7 h.", "Our DFT code, PBEsol+U single point (30 atoms, 24 k-points, spin-polarised): 31 s on 4 vCPUs (AMD EPYC).", "Our DFT code, PBEsol+U single point (30 atoms, 96 k-points, spin-polarised): 25 s on 16 vCPUs (AMD EPYC).", "Our DFT code, PBEsol+U relaxation (30 atoms, 24 k-points, spin-polarised, 6 steps): 15 s on 16 vCPUs (AMD EPYC).", "Our DFT code, PBEsol+U single point with band energies, 2 runs (30 atoms, 96 k-points, spin-polarised): 30 s (bands at 25 k-points) and 58 s (bands at 68 k-points) on 16 vCPUs (AMD EPYC).", "Our DFT code, PBEsol+U DFPT permittivity and Born charges with their ground state (30 atoms, 24 k-points, further k-points of its own for the field's response, spin-polarised): 1.8 min on 16 vCPUs (AMD EPYC).", "phonopy, phonon spectrum and thermal properties from given force constants (15 atoms): 20 s on 4 vCPUs (Intel Xeon).", "phonopy, phonon density of states from given force constants (15 atoms): 11 s on 4 vCPUs (Intel Xeon).", "Together these used 28 vCPU-hours."]}}